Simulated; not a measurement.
{"series": "Ions by the loss of Me from MMe2(OH), in the gas", "what_changes": "the central atom, M", "about": "These values are gathered from the members' own records, and the series may have further members that aren't given here. A pair of members is compared in the methods that have both. The methods disagree on it if two put it in opposite orders, each by more than any stated margin, and it's otherwise too close to tell if one is within that margin. Signs are counted likewise. A percentage is null where the mean size is within the margin. Agreement between methods doesn't show that they're right.", "quantities": [{"quantity": "the threshold at 0 K of dissociative attachment, with the electron on what is lost, in eV", "methods_and_checks": ["A threshold is the least energy that an electron has to bring for the parts at rest, with no barrier or resonance calculated, and a negative one means that the step gives out energy. Single points in PySCF, in a triple-zeta basis with diffuse functions (quadruple zeta for CCSD(T)), on ωB97X-D3(BJ) structures, with a shared spin–orbit shift and, unless the value is vertical, zero-point energy. A member may never have been made. Each ion has the lowest form that any start reached. Other isomers weren't searched for, and may lie lower. Thresholds of attachment aren't checked against measurements."], "members": [{"member": "e⁻ + ScMe2(OH) → ScMe(OH) + CH3⁻", "ωB97M-V": 2.91, "PBE0-D3(BJ)": 2.89, "r²SCAN-D4": 2.83, "B2GP-PLYP-D3(BJ)": 2.95, "CCSD(T)": 2.98}, {"member": "e⁻ + YMe2(OH) → YMe(OH) + CH3⁻", "ωB97M-V": 2.8, "PBE0-D3(BJ)": 2.71, "r²SCAN-D4": 2.64, "B2GP-PLYP-D3(BJ)": 2.72, "CCSD(T)": 2.72}, {"member": "e⁻ + LaMe2(OH) → LaMe(OH) + CH3⁻", "ωB97M-V": 2.66, "PBE0-D3(BJ)": 2.59, "r²SCAN-D4": 2.51, "B2GP-PLYP-D3(BJ)": 2.58, "CCSD(T)": 2.53}, {"member": "e⁻ + BMe2(OH) → BMe(OH) + CH3⁻", "ωB97M-V": 4.42, "PBE0-D3(BJ)": 4.36, "r²SCAN-D4": 4.2, "B2GP-PLYP-D3(BJ)": 4.36, "CCSD(T)": 4.33}, {"member": "e⁻ + AlMe2(OH) → AlMe(OH) + CH3⁻", "ωB97M-V": 3.57, "PBE0-D3(BJ)": 3.44, "r²SCAN-D4": 3.36, "B2GP-PLYP-D3(BJ)": 3.49, "CCSD(T)": 3.47}, {"member": "e⁻ + GaMe2(OH) → GaMe(OH) + CH3⁻", "ωB97M-V": 3.13, "PBE0-D3(BJ)": 3.15, "r²SCAN-D4": 3.04, "B2GP-PLYP-D3(BJ)": 3.18, "CCSD(T)": 3.16}, {"member": "e⁻ + InMe2(OH) → InMe(OH) + CH3⁻", "ωB97M-V": 2.62, "PBE0-D3(BJ)": 2.6, "r²SCAN-D4": 2.46, "B2GP-PLYP-D3(BJ)": 2.61, "CCSD(T)": 2.59}, {"member": "e⁻ + SiMe2(OH) → SiMe(OH) + CH3⁻", "ωB97M-V": 2.05, "PBE0-D3(BJ)": 2.44, "r²SCAN-D4": 2.46, "B2GP-PLYP-D3(BJ)": 2.27, "CCSD(T)": 2.12}, {"member": "e⁻ + SnMe2(OH) → SnMe(OH) + CH3⁻", "ωB97M-V": 1.21, "PBE0-D3(BJ)": 1.37, "r²SCAN-D4": 1.33, "B2GP-PLYP-D3(BJ)": 1.21, "CCSD(T)": 1.16}], "agreement": {"margin": 0.05, "all methods": {"on_each_member's_sign": {"agree": 9, "disagree": 0}, "on_each_pair's_order": {"agree": 33, "disagree": 0, "too_close_to_tell": 3}}, "PBE0-D3(BJ) against ωB97M-V": {"on_each_member's_sign": {"agree": 9, "disagree": 0}, "on_each_pair's_order": {"agree": 35, "disagree": 0, "too_close_to_tell": 1}, "mean_difference": 0.02, "mean_absolute_difference_as_percent_of_the_mean_size": 3.8, "mean_absolute_difference_in_changes_between_members_as_percent_of_their_mean_size": 16.3}, "r²SCAN-D4 against ωB97M-V": {"on_each_member's_sign": {"agree": 9, "disagree": 0}, "on_each_pair's_order": {"agree": 33, "disagree": 0, "too_close_to_tell": 3}, "mean_difference": -0.06, "mean_absolute_difference_as_percent_of_the_mean_size": 6.3, "mean_absolute_difference_in_changes_between_members_as_percent_of_their_mean_size": 20.0}, "B2GP-PLYP-D3(BJ) against ωB97M-V": {"on_each_member's_sign": {"agree": 9, "disagree": 0}, "on_each_pair's_order": {"agree": 35, "disagree": 0, "too_close_to_tell": 1}, "mean_difference": 0.0, "mean_absolute_difference_as_percent_of_the_mean_size": 2.4, "mean_absolute_difference_in_changes_between_members_as_percent_of_their_mean_size": 10.1}, "CCSD(T) against ωB97M-V": {"on_each_member's_sign": {"agree": 9, "disagree": 0}, "on_each_pair's_order": {"agree": 35, "disagree": 0, "too_close_to_tell": 1}, "mean_difference": -0.0344, "mean_absolute_difference_as_percent_of_the_mean_size": 2.6, "mean_absolute_difference_in_changes_between_members_as_percent_of_their_mean_size": 8.6}}}, {"quantity": "the threshold at 0 K of dissociative ionisation, in eV", "methods_and_checks": ["A threshold is the least energy that an electron has to bring for the parts at rest, with no barrier or resonance calculated, and a negative one means that the step gives out energy. Single points in PySCF, in a triple-zeta basis with diffuse functions (quadruple zeta for CCSD(T)), on ωB97X-D3(BJ) structures, with a shared spin–orbit shift and, unless the value is vertical, zero-point energy. A member may never have been made. Each ion has the lowest form that any start reached. Other isomers weren't searched for, and may lie lower. The check that follows covers only the members that are marked as within it. On 16 measured thresholds of dissociative ionisation (of halomethanes, three hydrides and three carbonyls), ωB97M-V is off by a mean of 0.25 eV (2.1%), which passes the limit of 3% that was set beforehand, as do its trends."], "members": [{"member": "e⁻ + ScMe2(OH) → ScMe(OH)⁺ + CH3 + 2 e⁻", "ωB97M-V": 8.95, "PBE0-D3(BJ)": 8.82, "r²SCAN-D4": 8.63, "B2GP-PLYP-D3(BJ)": 8.95, "CCSD(T)": 9.1}, {"member": "e⁻ + YMe2(OH) → YMe(OH)⁺ + CH3 + 2 e⁻", "ωB97M-V": 8.48, "PBE0-D3(BJ)": 8.32, "r²SCAN-D4": 8.16, "B2GP-PLYP-D3(BJ)": 8.39, "CCSD(T)": 8.51}, {"member": "e⁻ + LaMe2(OH) → LaMe(OH)⁺ + CH3 + 2 e⁻", "ωB97M-V": 7.73, "PBE0-D3(BJ)": 7.64, "r²SCAN-D4": 7.49, "B2GP-PLYP-D3(BJ)": 7.68, "CCSD(T)": 7.7}, {"member": "e⁻ + BMe2(OH) → BMe(OH)⁺ + CH3 + 2 e⁻", "ωB97M-V": 10.5, "PBE0-D3(BJ)": 10.54, "r²SCAN-D4": 10.37, "B2GP-PLYP-D3(BJ)": 10.46, "CCSD(T)": 10.6}, {"member": "e⁻ + AlMe2(OH) → AlMe(OH)⁺ + CH3 + 2 e⁻", "ωB97M-V": 10.07, "PBE0-D3(BJ)": 10.05, "r²SCAN-D4": 9.97, "B2GP-PLYP-D3(BJ)": 10.0, "CCSD(T)": 10.12}, {"member": "e⁻ + GaMe2(OH) → GaMe(OH)⁺ + CH3 + 2 e⁻", "ωB97M-V": 9.87, "PBE0-D3(BJ)": 9.8, "r²SCAN-D4": 9.74, "B2GP-PLYP-D3(BJ)": 9.81, "CCSD(T)": 9.96}, {"member": "e⁻ + InMe2(OH) → InMe(OH)⁺ + CH3 + 2 e⁻", "ωB97M-V": 9.32, "PBE0-D3(BJ)": 9.19, "r²SCAN-D4": 9.09, "B2GP-PLYP-D3(BJ)": 9.21, "CCSD(T)": 9.34}, {"member": "e⁻ + SiMe2(OH) → SiMe(OH)⁺ + CH3 + 2 e⁻", "ωB97M-V": 10.27, "PBE0-D3(BJ)": 10.37, "r²SCAN-D4": 10.24, "B2GP-PLYP-D3(BJ)": 10.28, "CCSD(T)": 10.42}, {"member": "e⁻ + SnMe2(OH) → SnMe(OH)⁺ + CH3 + 2 e⁻", "ωB97M-V": 9.5, "PBE0-D3(BJ)": 9.41, "r²SCAN-D4": 9.27, "B2GP-PLYP-D3(BJ)": 9.37, "CCSD(T)": 9.53}], "agreement": {"margin": 0.05, "all methods": {"on_each_member's_sign": {"agree": 9, "disagree": 0}, "on_each_pair's_order": {"agree": 36, "disagree": 0}}, "PBE0-D3(BJ) against ωB97M-V": {"on_each_member's_sign": {"agree": 9, "disagree": 0}, "on_each_pair's_order": {"agree": 36, "disagree": 0}, "mean_difference": -0.0611, "mean_absolute_difference_as_percent_of_the_mean_size": 1.0, "mean_absolute_difference_in_changes_between_members_as_percent_of_their_mean_size": 9.3}, "r²SCAN-D4 against ωB97M-V": {"on_each_member's_sign": {"agree": 9, "disagree": 0}, "on_each_pair's_order": {"agree": 36, "disagree": 0}, "mean_difference": -0.192, "mean_absolute_difference_as_percent_of_the_mean_size": 2.0, "mean_absolute_difference_in_changes_between_members_as_percent_of_their_mean_size": 11.1}, "B2GP-PLYP-D3(BJ) against ωB97M-V": {"on_each_member's_sign": {"agree": 9, "disagree": 0}, "on_each_pair's_order": {"agree": 36, "disagree": 0}, "mean_difference": -0.06, "mean_absolute_difference_as_percent_of_the_mean_size": 0.7, "mean_absolute_difference_in_changes_between_members_as_percent_of_their_mean_size": 5.2}, "CCSD(T) against ωB97M-V": {"on_each_member's_sign": {"agree": 9, "disagree": 0}, "on_each_pair's_order": {"agree": 36, "disagree": 0}, "mean_difference": 0.0656, "mean_absolute_difference_as_percent_of_the_mean_size": 0.8, "mean_absolute_difference_in_changes_between_members_as_percent_of_their_mean_size": 6.8}}}, {"quantity": "the threshold at 0 K of dissociative attachment, with the electron on what remains, in eV", "methods_and_checks": ["A threshold is the least energy that an electron has to bring for the parts at rest, with no barrier or resonance calculated, and a negative one means that the step gives out energy. Single points in PySCF, in a triple-zeta basis with diffuse functions (quadruple zeta for CCSD(T)), on ωB97X-D3(BJ) structures, with a shared spin–orbit shift and, unless the value is vertical, zero-point energy. A member may never have been made. Each ion has the lowest form that any start reached. Other isomers weren't searched for, and may lie lower. Thresholds of attachment aren't checked against measurements."], "members": [{"member": "e⁻ + ScMe2(OH) → ScMe(OH)⁻ + CH3", "ωB97M-V": 2.28, "PBE0-D3(BJ)": 2.21, "r²SCAN-D4": 2.04, "B2GP-PLYP-D3(BJ)": 2.19, "CCSD(T)": 2.11}, {"member": "e⁻ + YMe2(OH) → YMe(OH)⁻ + CH3", "ωB97M-V": 2.03, "PBE0-D3(BJ)": 1.9, "r²SCAN-D4": 1.86, "B2GP-PLYP-D3(BJ)": 1.85, "CCSD(T)": 1.74}, {"member": "e⁻ + LaMe2(OH) → LaMe(OH)⁻ + CH3", "ωB97M-V": 2.03, "PBE0-D3(BJ)": 1.92, "r²SCAN-D4": 1.9, "B2GP-PLYP-D3(BJ)": 1.84, "CCSD(T)": 1.7}, {"member": "e⁻ + BMe2(OH) → BMe(OH)⁻ + CH3", "ωB97M-V": 4.28, "PBE0-D3(BJ)": 4.29, "r²SCAN-D4": 4.12, "B2GP-PLYP-D3(BJ)": 4.25, "CCSD(T)": 4.14}, {"member": "e⁻ + AlMe2(OH) → AlMe(OH)⁻ + CH3", "ωB97M-V": 2.52, "PBE0-D3(BJ)": 2.42, "r²SCAN-D4": 2.35, "B2GP-PLYP-D3(BJ)": 2.48, "CCSD(T)": 2.4}, {"member": "e⁻ + GaMe2(OH) → GaMe(OH)⁻ + CH3", "ωB97M-V": 1.82, "PBE0-D3(BJ)": 1.83, "r²SCAN-D4": 1.67, "B2GP-PLYP-D3(BJ)": 1.83, "CCSD(T)": 1.81}, {"member": "e⁻ + InMe2(OH) → InMe(OH)⁻ + CH3", "ωB97M-V": 1.02, "PBE0-D3(BJ)": 0.98, "r²SCAN-D4": 0.79, "B2GP-PLYP-D3(BJ)": 0.92, "CCSD(T)": 0.94}, {"member": "e⁻ + SiMe2(OH) → SiMe(OH)⁻ + CH3", "ωB97M-V": 2.18, "PBE0-D3(BJ)": 2.21, "r²SCAN-D4": 2.09, "B2GP-PLYP-D3(BJ)": 2.22, "CCSD(T)": 2.14}, {"member": "e⁻ + SnMe2(OH) → SnMe(OH)⁻ + CH3", "ωB97M-V": 0.68, "PBE0-D3(BJ)": 0.64, "r²SCAN-D4": 0.49, "B2GP-PLYP-D3(BJ)": 0.6, "CCSD(T)": 0.6}], "agreement": {"margin": 0.05, "all methods": {"on_each_member's_sign": {"agree": 9, "disagree": 0}, "on_each_pair's_order": {"agree": 32, "disagree": 2, "too_close_to_tell": 2}}, "PBE0-D3(BJ) against ωB97M-V": {"on_each_member's_sign": {"agree": 9, "disagree": 0}, "on_each_pair's_order": {"agree": 34, "disagree": 0, "too_close_to_tell": 2}, "mean_difference": -0.0489, "mean_absolute_difference_as_percent_of_the_mean_size": 2.9, "mean_absolute_difference_in_changes_between_members_as_percent_of_their_mean_size": 6.3}, "r²SCAN-D4 against ωB97M-V": {"on_each_member's_sign": {"agree": 9, "disagree": 0}, "on_each_pair's_order": {"agree": 34, "disagree": 0, "too_close_to_tell": 2}, "mean_difference": -0.17, "mean_absolute_difference_as_percent_of_the_mean_size": 8.1, "mean_absolute_difference_in_changes_between_members_as_percent_of_their_mean_size": 5.0}, "B2GP-PLYP-D3(BJ) against ωB97M-V": {"on_each_member's_sign": {"agree": 9, "disagree": 0}, "on_each_pair's_order": {"agree": 32, "disagree": 0, "too_close_to_tell": 4}, "mean_difference": -0.0733, "mean_absolute_difference_as_percent_of_the_mean_size": 4.0, "mean_absolute_difference_in_changes_between_members_as_percent_of_their_mean_size": 8.4}, "CCSD(T) against ωB97M-V": {"on_each_member's_sign": {"agree": 9, "disagree": 0}, "on_each_pair's_order": {"agree": 32, "disagree": 2, "too_close_to_tell": 2}, "mean_difference": -0.14, "mean_absolute_difference_as_percent_of_the_mean_size": 6.7, "mean_absolute_difference_in_changes_between_members_as_percent_of_their_mean_size": 11.4}}}]}